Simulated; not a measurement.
{"formula": "Ba2MgB6O12", "space_group": "R-3", "property": "spin–orbit splittings at the band edges", "method": {"name": "r²SCAN with spin–orbit coupling", "program": "dft", "known_error": "In our tests on 11 semiconductors with no atom heavier than tellurium, r²SCAN's split-off energies were typically 5% under the measured ones (in Carrier and Wei, arXiv:cond-mat/0403409), while its gaps are usually too narrow, and its spin splittings have had only one test against measurement (Sakano et al., arXiv:1205.3005)."}, "notes": ["The bands, and so the gap, were made self-consistent with spin–orbit coupling, with no atom moved.", "The crystal has an inversion, which with time reversal keeps every level twofold, so no band's spins are split.", "Coordinates of k are in the reciprocal axes of the conventional cell.", "The remaining notes are on the crystal's structure and ground state.", "The gap in r²SCAN is typically 20 to 30% too narrow, by our tests."], "values": {"r²SCAN_gap_without_the_coupling_eV": 6.1, "r²SCAN_gap_with_the_coupling_eV": 6.1, "valence_top_at": "near k = (0.36, 0.33, 0.06)", "conduction_bottom_at": "Γ", "valence_spin_splitting_meV": 0, "valence_spin_splitting_coefficient_α_eV_Å": 0, "conduction_spin_splitting_meV": 0, "conduction_spin_splitting_coefficient_α_eV_Å": 0}, "measured": ["Measured: optical gap 6.97 eV (single crystal, UV transmission cut-off)."], "structure": {"cell": {"a": 7.079, "c": 16.611}, "sites": [["Ba", "6c", 0, 0, 0.2114], ["Mg", "3a", 0, 0, 0], ["B", "18f", 0.0564, 0.2245, 0.5884], ["O", "18f", 0.005, 0.7674, 0.0794], ["O", "18f", 0.0534, 0.2153, 0.4115]], "relaxed_in": "r²SCAN", "starting_structure": "a measured one from the Crystallography Open Database"}, "ground_state": {"method": "r²SCAN", "program": "dft", "energy_above_hull_meV_per_atom": 0, "magnetic_order": "none"}, "notes_on_the_results": {"notes": ["Without the coupling, neither edge is a threefold level that lies clear of the other bands, so no split-off energy is given."]}, "run_times": {"this_property": ["r²SCAN+SOC single point with band energies (21 atoms, 50 k-points, with a search for the band edges): 2.0 min on 16 vCPUs (AMD EPYC)."]}}